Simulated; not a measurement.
{"formula": "NaBi(IO3)4", "space_group": "Cc", "property": "orbital make-up of the electronic states", "method": {"name": "r²SCAN+rVV10, with Löwdin's projections of the states", "program": "our DFT code", "known_error": "In our tests on 61 crystals, our DFT code and VASP agreed within 0.05 eV on a centre and 1 point on a share nine times in ten, but another choice of orbitals often changes a share by 10 to 60% of itself, and typically moves a centre by 0.1 eV, or by 0.3 for an early metal's d and 0.7 for a metal's p."}, "notes": ["Our DFT code projects the states on free atoms' orbitals, made orthogonal by Löwdin's method, and our own script averages over energy, so counts and shares are approximate.", "A shell's centre is the mean energy of the middle 80% of its filled states, over all its element's atoms, and its marks are the means around their 10% and 90% points. Its count includes its share of the bonds, so a formally empty shell has one too.", "What a shell has below the lowest energy that is counted, as in the 2s bands of N, O and F, is left out, so its count can be short.", "Energies are from the valence-band top, and states are counted down to −12 eV, or −17 for Bi 6s. A shell may have gaps between its marks, so its centre is a mean and needn't be a level. Weight in a distant band can pull a mark far out, and the centre too.", "The shares of the highest filled and the lowest empty state are means over any states that are degenerate with them. Those within 0.3 eV can differ, since a flatter band nearby can outweigh that state.", "The rest of the states lies in shells that aren't named, such as most elements' outer s, or in no orbital, as between the atoms. Most metals' empty p shells aren't projected on, so their neighbours' counts and shares take in part of that weight.", "These states are calculated without spin–orbit coupling, which would split Bi 6p and I 5p.", "The remaining notes are on the crystal's structure and ground state.", "Without spin–orbit coupling, a wide gap in r²SCAN+rVV10 of an oxide of Bi is typically within about 10% of the measured edge of absorption.", "With spin–orbit coupling a gap in r²SCAN+rVV10 is usually too narrow, so it needn't be nearer the real one than the gap without."], "caution": "The crystal's structure or ground state is in some doubt; see the notes after the results.", "structure": {"cell": {"a": 31.298, "b": 5.545, "c": 12.696, "beta": 90.46}, "sites": [["Na", "4a", 0.0004, 0.227, -0.0014], ["Na", "4a", 0.0743, 0.2751, 0.4048], ["Bi", "4a", 0.1642, 0.1915, 0.7955], ["Bi", "4a", 0.4594, 0.281, 0.7961], ["I", "4a", 0.0453, 0.2533, 0.7517], ["I", "4a", 0.101, 0.2, 0.09], ["I", "4a", 0.1829, 0.2972, 0.5019], ["I", "4a", 0.2424, 0.2607, 0.1943], ["I", "4a", 0.2822, 0.1816, 0.9261], ["I", "4a", 0.3427, 0.3049, 0.6608], ["I", "4a", 0.3822, 0.2459, 0.3908], ["I", "4a", 0.4397, 0.1976, 0.087], ["O", "4a", 0.0161, 0.5007, 0.8129], ["O", "4a", 0.0236, 0.0216, 0.8394], ["O", "4a", 0.0627, 0.018, 0.5445], ["O", "4a", 0.0636, 0.4491, 0.0921], ["O", "4a", 0.0934, 0.3307, 0.8295], ["O", "4a", 0.103, 0.1089, 0.2292], ["O", "4a", 0.1459, 0.0985, 0.4289], ["O", "4a", 0.1497, 0.3303, 0.6186], ["O", "4a", 0.1629, 0.4226, 0.948], ["O", "4a", 0.1975, 0.0598, 0.1605], ["O", "4a", 0.2142, 0.4517, 0.2877], ["O", "4a", 0.2331, 0.0524, 0.8702], ["O", "4a", 0.2391, 0.4486, 0.0768], ["O", "4a", 0.2844, 0.004, 0.0454], ["O", "4a", 0.3032, 0.4611, 0.7396], ["O", "4a", 0.3189, 0.0119, 0.844], ["O", "4a", 0.3422, 0.4893, 0.5432], ["O", "4a", 0.3847, 0.0387, 0.502], ["O", "4a", 0.3898, 0.44, 0.724], ["O", "4a", 0.4087, 0.0564, 0.2928], ["O", "4a", 0.4292, 0.4282, 0.427], ["O", "4a", 0.4594, 0.0926, 0.6327], ["O", "4a", 0.4729, 0.1681, 0.9709], ["O", "4a", 0.4764, 0.3954, 0.1609]], "relaxed_in": "r²SCAN+rVV10", "starting_structure": "a measured one from the Crystallography Open Database"}, "values": {"filled_shells": {"Bi 6s": {"electrons_per_atom": 1.9, "centre_eV": -7.6, "lower_mark_eV": -11.1, "upper_mark_eV": -0.5}, "Bi 6p": {"electrons_per_atom": 1.2, "centre_eV": -4.39, "lower_mark_eV": -7.3, "upper_mark_eV": -1.9}, "I 5p": {"electrons_per_atom": 2.2, "centre_eV": -5.17, "lower_mark_eV": -7.5, "upper_mark_eV": -2.3}, "O 2p": {"electrons_per_atom": 4.9, "centre_eV": -2.47, "lower_mark_eV": -6.0, "upper_mark_eV": -0.7}}, "shares_within_0.3_eV_of_the_valence_band_top_percent": {"O 2p": 81, "Bi 6s": 11, "I 5p": 3, "the rest": 5}, "shares_within_0.3_eV_of_the_conduction_band_bottom_percent": {"I 5p": 52, "O 2p": 29, "Bi 6p": 4, "the rest": 15}, "shares_of_the_highest_filled_state_percent": {"O 2p": 80, "Bi 6s": 16, "I 5p": 1, "the rest": 3}, "shares_of_the_lowest_empty_state_percent": {"I 5p": 53, "O 2p": 29, "Bi 6p": 3, "the rest": 15}}, "ground_state": {"method": "r²SCAN+rVV10", "program": "our DFT code", "energy_above_hull_meV_per_atom": 0, "magnetic_order": "none"}, "notes_on_the_results": {"notes": ["The remaining notes are on the crystal's structure and ground state.", "The ground state's band edges weren't searched for again with spin–orbit coupling, so its gap with that may be too wide."]}, "run_times": {"this_property": ["Our DFT code, r²SCAN+rVV10 single point with density of states (72 atoms, 75 k-points, 500-point k-mesh for the density of states): 28 min on 16 vCPUs (Intel Xeon)."]}}